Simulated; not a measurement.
{"title": "Rh dissolved in PtAl₂", "series": ["Guests in PtAl₂, on the Al site", "Guests in PtAl₂, on the Pt site", "Rh in intermetallic compounds, on a host atom's site"], "method": "Plane-wave PAW DFT in our DFT code, in a neutral periodic cell of the ideal crystal, of fixed size, at 0 K, with no zero-point energy or spin–orbit coupling. The learned potential PET-OMat-S 1.0 proposed starting structures, and gives none of the values. r²SCAN relaxed them with quicker settings: a 2×2×2 k-mesh, a smearing of 0.2 eV, coarser grids, larger cores for a host's late metals, and plane waves that fade out around 390 eV. r²SCAN's energies are single points at those structures, on a 6×6×6 mesh (interpolated from a coarser one) with that cutoff at 570 eV and a search for lower electronic and magnetic states, and are extrapolated from a smearing of 0.1 eV to none. PBEsol, RPBE and optB86b-vdW gave single points on the coarse mesh, with spin only where r²SCAN has moments and with those structures stretched to each one's own lattice, and take r²SCAN's correction for the mesh. As a second code, VASP repeated r²SCAN's single points on the coarse mesh, at 600 eV and with its own PAW datasets, and takes the same correction. It's left out where its run seems to have lost the guest's moment, or didn't converge.", "definitions": "A solution energy is that of putting one guest atom in the crystal, and is positive where that costs energy. The guest comes from face-centred cubic Rh. A removed host atom goes to a reservoir at either of two limits. Each is where the host meets that pure element (face-centred cubic Pt; face-centred cubic Al) or, if that comes first, where the other element's vacancies cost nothing. Each method has its own limits, which are named as in r²SCAN. These are outer bounds, which ignore antisites, the host's other compounds and any that the guest would form. A relaxation volume is by how much the defect would swell a free crystal, from the cell's pressure. The strain energy is roughly what that swelling would take off the solution energy, and hasn't been taken off. A route's highest saddle includes the making of any vacancy, and so is its activation energy in equilibrium, along its easiest direction. Routes and sites that aren't listed aren't compared, and may be lower.", "known_errors": "These solution energies haven't been checked against measurements. In compounds, activation energies were on average 51% off the measured ones, and 9 of 10 were too high. That misses our mark for the values. In tests, a final mesh 1.6 times as dense moved 9 solution energies by 0.03 eV on average (0.9% of their size, and 0.06 eV at most). Cells of twice the size moved 15 solution energies by 0.05 eV on average (1.4% of their size, and 0.19 eV at most). VASP in our DFT code's place moved 9 solution energies by 0.01 eV on average (0.3% of their size, and 0.03 eV at most).", "doubts": ["Some of these results are doubtful; see the notes after them."], "host": {"name": "PtAl₂", "structure": "fluorite", "space_group": "Fm-3m (225)", "r²SCAN lattice constants, Å": [5.906, 5.906, 5.906], "r²SCAN bulk modulus, GPa": 141, "supercell": "96 sites, at least 11.81 Å from their images", "formation energy, eV per atom": {"r²SCAN": -0.97, "PBEsol": -0.87, "RPBE": -0.88, "optB86b-vdW": -0.88, "r²SCAN in VASP": -0.97}, "r²SCAN mean Bader charges, e": {"Pt": -4.03, "Al": 2.02}, "r²SCAN chemical potentials, in eV from the pure elements'": {"Pt-rich": {"Pt": 0.0, "Al": -1.45}, "Al-rich": {"Pt": -2.9, "Al": 0.0}}}, "sites": {"on the Pt site": {"solution energy, eV": {"against pure Pt": {"r²SCAN": 0.81, "PBEsol": 0.73, "RPBE": 0.69, "optB86b-vdW": 0.71, "r²SCAN in VASP": 0.82}, "Pt-rich": {"r²SCAN": 0.81, "PBEsol": 0.73, "RPBE": 0.69, "optB86b-vdW": 0.71, "r²SCAN in VASP": 0.82}, "Al-rich": {"r²SCAN": -2.09, "PBEsol": -1.87, "RPBE": -1.94, "optB86b-vdW": -1.95, "r²SCAN in VASP": -2.09}}, "agreement": "r²SCAN, PBEsol, RPBE and optB86b-vdW put its value against pure Pt from 0.69 to 0.81 eV, a spread of 15% of r²SCAN's value.", "in r²SCAN": {"guest's nearest atoms' distances, Å": {"Al": [2.52, 2.52, 2.52, 2.52, 2.52, 2.52, 2.52, 2.52]}, "guest's Bader charge, e": -3.97, "guest's Bader volume, Å³": 36.1, "guest's moment, μB": 0.0, "relaxation volume, Å³": -1.8, "those distances in the perfect crystal, Å": {"Al": [2.56, 2.56, 2.56, 2.56, 2.56, 2.56, 2.56, 2.56]}, "guest's distance from the site, Å": 0.0, "largest move of a host atom, Å": 0.04, "strain energy of the fixed cell, eV": 0.0, "atoms around the guest (x y z from it, Å)": "Al 1.46 -1.46 -1.46; Al 1.46 -1.46 1.46; Al -1.46 -1.46 1.46; Al 1.46 1.46 -1.46; Al -1.46 1.46 1.46; Al -1.46 1.46 -1.46; Al 1.46 1.46 1.46; Al -1.46 -1.46 -1.46"}}, "on the Al site": {"solution energy, eV": {"against pure Al": {"r²SCAN": 1.32, "PBEsol": 1.37, "RPBE": 1.19, "optB86b-vdW": 1.35, "r²SCAN in VASP": 1.33}, "Pt-rich": {"r²SCAN": -0.13, "PBEsol": 0.07, "RPBE": -0.13, "optB86b-vdW": 0.03, "r²SCAN in VASP": -0.12}, "Al-rich": {"r²SCAN": 1.32, "PBEsol": 1.37, "RPBE": 1.19, "optB86b-vdW": 1.35, "r²SCAN in VASP": 1.33}}, "agreement": "r²SCAN, PBEsol, RPBE and optB86b-vdW put its value against pure Al from 1.19 to 1.37 eV, a spread of 14% of r²SCAN's value.", "in r²SCAN": {"guest's nearest atoms' distances, Å": {"Pt": [2.6, 2.6, 2.6, 2.6], "Al": [2.91, 2.91, 2.91, 2.91, 2.91, 2.91]}, "guest's Bader charge, e": -0.34, "guest's Bader volume, Å³": 19.4, "guest's moment, μB": 0.0, "relaxation volume, Å³": -1.1, "those distances in the perfect crystal, Å": {"Pt": [2.56, 2.56, 2.56, 2.56], "Al": [2.95, 2.95, 2.95, 2.95, 2.95, 2.95]}, "guest's distance from the site, Å": 0.0, "largest move of a host atom, Å": 0.05, "strain energy of the fixed cell, eV": 0.0, "atoms around the guest (x y z from it, Å)": "Pt 1.50 1.50 1.50; Pt 1.50 -1.50 -1.50; Pt -1.50 -1.50 1.50; Pt -1.50 1.50 -1.50; Al -2.91 0.00 0.00; Al 0.00 0.00 -2.91; Al 0.00 -2.91 0.00; Al 0.00 0.00 2.91; Al 0.00 2.91 0.00; Al 2.91 0.00 0.00"}}}, "compared": {"Pt-rich": {"lowest of these sites": {"r²SCAN": "Al site", "PBEsol": "Al site", "RPBE": "Al site", "optB86b-vdW": "Al site", "r²SCAN in VASP": "Al site"}, "each route's highest saddle over the guest on its lowest site, or in a pair with a vacancy where that lies lower, eV": {"by Al vacancies": {"r²SCAN": 2.25, "PBEsol": 2.34, "RPBE": 1.98, "optB86b-vdW": 2.08, "r²SCAN in VASP": 2.23}}, "such a pair's depth under the lowest site, with its vacancy paid for and with no clusters, eV": {"on Al sites": {"r²SCAN": 0.0, "PBEsol": -0.24, "RPBE": 0.15, "optB86b-vdW": -0.1, "r²SCAN in VASP": 0.0}}}, "Al-rich": {"lowest of these sites": {"r²SCAN": "Pt site", "PBEsol": "Pt site", "RPBE": "Pt site", "optB86b-vdW": "Pt site", "r²SCAN in VASP": "Pt site"}, "each route's highest saddle over the guest on its lowest site, eV": {"by Al vacancies": {"r²SCAN": 7.11, "PBEsol": 6.88, "RPBE": 6.28, "optB86b-vdW": 6.71, "r²SCAN in VASP": 7.11}}}}, "notes_on_the_results": {"doubts": ["The route by Al vacancies has doubts, which its own record lists."]}, "run_times": ["r²SCAN relaxation of the perfect supercell, in our DFT code (96 atoms): 54 s on 16 vCPUs (Intel Xeon).", "r²SCAN single points at the full cutoff, on the fine mesh with a search for lower electronic states, and on the coarse mesh, in our DFT code, 3 runs (96 atoms): 28 to 31 s each on one H100.", "single points in PBEsol, RPBE, optB86b-vdW, in our DFT code, 3 runs (96 atoms): 10 to 12 s each on one H100.", "relaxations of a reference crystal or molecule in each functional, in our DFT code, 8 runs (1 to 3 atoms): 6 to 71 s each on 8 vCPUs (AMD EPYC, Intel Xeon).", "a search for single sites' forms with the learned potential PET-OMat-S 1.0, which only proposes structures, 2 runs (96 atoms): 49 to 58 s each on 4 vCPUs (AMD EPYC).", "r²SCAN relaxations of one site, in our DFT code, 2 runs (96 atoms): 81 to 107 s each on 8 vCPUs (AMD EPYC 9755)."]}